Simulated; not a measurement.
{"film": "amorphous In–Si–Zn oxide (In:Si:Zn = 3:1:2)", "defect": "a proton", "series": "Protons in whole cells of amorphous oxides, from film to film", "method": "Plane-wave PAW DFT in our DFT code, at the one k-point (¼, ¼, ¼) and at the film's own fixed lattice. r²SCAN found the structures, with the middle of a smooth cutoff at 330 eV in the searches and then at 540 eV. HSE06, DD-PBE0 and HISS are single points at those structures, at 510 eV. DD-PBE0 has 1/ε∞ = 0.282 of exact exchange, by the film's calculated ε∞, and HISS is a double range-separated hybrid. An even number of electrons was relaxed without spin, and then tested for a lower magnetic state in r²SCAN, but not in the hybrids. \"HSE06, relaxed\" has each structure converged again in HSE06. The search alone was at the k-point (½, ½, ½). A site is named by the metals about its O in the perfect film. The proton was relaxed from three starts on every O, and from more on the lower ones, with no anneal of the film. The hydride was relaxed in holes throughout the cell, and again about the lowest. A minimum or a hop wasn't kept if its atoms that move over 0.5 Å are 20 or more, and form a chain across the cell, and so join their own images. A glass can relax for good when it's disturbed. So at low or limiting minima the defect was undone and the film relaxed, and any gain of over 0.05 eV was added back there, and at each minimum that is nearer to that film than to the first. That test can miss a gain, so a low site may still owe some of its depth to one. It can also find a gain that a form hadn't taken, which puts that form too high. At −1, H was also searched throughout the cell as a hydroxyl beside two electrons that metals trap, mostly by drawing two metals together as the O between them made way, or by making room for a lone pair on any Sn, Sb or Ge. That search was at (¼, ¼, ¼), and passed over any form whose undoing left the glass itself lower. Each such form has its own correction for images. It had no hops, so how fast it arises is unknown. The table's energies are r²SCAN single points at 540 eV on the search's structures. An O's lowest minimum may also be one that the search for hops came upon, and the low sites were searched hardest. The cell's lowest were relaxed again at 540 eV. A formation energy has the Fermi level at the same method's conduction edge, with the atoms at rest, counts O from ½O₂ and H from ½H₂, and has Kumagai and Oba's correction for a charge's images, as the mean over the cell's converged structures at that charge. The level is the Fermi level at which the lowest forms that were found at the two charges tie, wherever they lie in the cell. It's counted from that edge, so one in the gap is negative. Lengths, charges and harmonic wavenumbers are r²SCAN's. A metal counts as bonded to O and to H within 2.65 and 2.45 Å for In, 2.15 and 1.95 Å for Si and 2.5 and 2.25 Å for Zn. A bond to O is broken or made if it passes that by 0.15 Å on both sides.", "film's_making": "The film is modelled by 6 cubic and periodic cells of 145 atoms, with no surface and no hydrogen of their own. They're fully oxidised (In at +3, Si at +4, Zn at +2), so no cation dopes them, and they have no carriers. A learned potential cooled each from a melt, at 30 K/ps from 1,900 to 700 K, at no pressure. Its cations began mixed at random, and cells so small can't show whether they would separate. r²SCAN relaxed the cells to zero pressure, though a cube keeps a shear stress, mostly of 1 to 2 GPa, and aged them: it put a vacancy (neutral, and +2) or a proton at each O, or a hydride beside each metal atom, relaxed, undid that and relaxed again, and kept forms that were over 0.04 eV lower with no O–O or metal–metal bond. A wider search can still find lower ones. A sputtered or ALD film isn't made so, and its structure may differ.", "known_errors": "The following tests are of the same methods in amorphous In–Ga–Zn oxides, and not in this film. In six cells of different compositions, r²SCAN's search for the proton went on with more starts at every O and about 70% more hops, which lowered the lowest site in one, by 0.06 eV. An anneal by a learned potential, of 32 ps at up to 900 K, then led to a deeper site in two, by 0.12 and 0.18 eV (9 and 15% of the long-range barrier), or in all six, by up to 0.5, if changes that span the cell count. None of those cells was of lowered density. Some of a site's depth in a hybrid may be a gain of the film's that r²SCAN lacks. The remaining tests were of defects at single sites in such films. Forms in five compositions were relaxed again in cells eight times as large, in r²SCAN at the lower cutoff and with no new search. Some bare vacancies then gave their electrons to the band, and fell by 0.4 to 1.5 eV (30% of r²SCAN's gap or more), so the small cell can hold forms that a film wouldn't. They were all three neutral ones whose filled level lay within 0.3 eV of the conduction edge, three of 13 from there to 0.7, and seven of nine at +1 within 0.6, but none of 13 deeper forms. With electrons kept at the defect, 39 levels moved by 0.05 eV (root mean square; 4% of that gap), and 81 formation energies by 0.06, but 20 others, in which more than five atoms move over 0.5 Å, by 0.18 (15%). At the same structures, 16 r²SCAN levels differed in VASP by 0.04 eV, and 40 formation energies by 0.07 (root mean squares; 3 and 5% of the gap). From each method's conduction edge, 29 levels lay on average 0.57 eV higher in r²SCAN than in the RPA with G₀W₀'s edge, and 0.40 higher in HSE06 (19 and 14% of G₀W₀'s gap). DD-PBE0's and HISS's differed from the RPA's by 2 and 5% of it (root mean squares), though their gaps are 17% wider. Those tests were made before the hydroxyl was searched at −1. With about twice the starts its energy stayed within 0.05 eV at 17 of 24 sites, fell at six, by up to 0.3 eV (about 25% of r²SCAN's gap), and rose at one, by 0.4. A site then also starts from the whole cell's other minima, which lowered about one in eight, by a median of 0.3 eV and up to 1.2. Others may be missed by as much. In cells eight times as large, 20 forms with two electrons trapped beside one H were relaxed again too. Five of the nine whose filled level lay over r²SCAN's conduction edge or within 0.3 eV of it gave them to the band, but none of 11 deeper ones. With their electrons kept, their levels moved by 0.05 eV (root mean square; 3% of r²SCAN's gap). With the hydroxyl, 13 r²SCAN levels differed in VASP by 0.02 eV (2% of the gap), and 11 lay on average 0.57 eV over the RPA's, HSE06's 0.36 over, DD-PBE0's 0.04 under and HISS's 0.06 over (19, 12, 1 and 2% of G₀W₀'s gap). The correction for images puts its whole charge at the H, which by a model of two point charges lowers its level by about 0.02 eV.", "lab_check": "Nothing that this method gives for defects in this film has been checked against measurements. Against six measured amorphous oxides with Sn or Mg, HSE06's gaps were on average 31% too narrow, and HISS's and DD-PBE0's 12 and 15% off (root mean squares). What follows is of the same method in oxides of In, Ga and Zn alone. We found no measured thermodynamic level or formation energy of this defect in an amorphous film, so those and their trends with composition are unchecked. r²SCAN and HSE06 make H a shallow donor in crystalline ZnO, In₂O₃ and β-Ga₂O₃, as H or muonium is observed to be, while DD-PBE0 and HISS put its (+1/−1) level 0.3 eV under β-Ga₂O₃'s conduction edge. In dense amorphous InGaZnO₄ each method makes the lowest H⁺ stabler than the lowest H⁻ up to the conduction edge, in all eight cells, and in HSE06 no neutral atom was stable at any of 58 sites, as measured carriers and muons imply. A hydroxyl beside two trapped electrons, which was searched after that check, is stabler than the cell's lowest H⁺ at the edge in one of them in DD-PBE0 and HISS, and in none in r²SCAN or HSE06. With no bar set, H⁻'s filled level there (at the 50 or so sites where it stood out from the valence band) was on average 27% shallower in HSE06 than a measured state that grows with H but may be OH's, and 3 to 6% deeper in HISS and DD-PBE0. Five of hydrogen's harmonic wavenumbers in crystalline ZnO and In₂O₃ were 5.3% from measured ones in r²SCAN (root mean square, with the stretches' anharmonicity taken out), which just misses our bar of 5%. HSE06's gap of amorphous InGaZnO₄ is 21% under measured ones, and DD-PBE0's and HISS's are 8 to 9% over.", "cell": {"name": "cell 6", "atoms": "In30 Si10 Zn20 O85", "side_Å": 12.18, "film's_density_g/cm³": 5.81, "defects_per_cm³": "6e+20"}, "table_in_r²SCAN": {"columns": "the O and its metals; and at its lowest minimum, H's distances to that O and to the next in Å, the furthest move of an atom of the film in Å, and the energy. Energies are in eV, over the table's lowest.", "rows": ["60 In2Zn2 0.998 1.73 0.8 0.41", "61 In3Zn 1.010 1.51 0.7 0.75", "62 In2Zn2 0.975 1.87 0.6 0.21", "63 In3 0.979 1.98 0.5 0.33", "64 In3Zn 0.967 2.38 0.8 0.48", "65 InSiZn 1.061 1.43 0.4 1.09", "66 InSiZn 0.992 1.85 0.6 0.76", "67 InSiZn 0.984 2.08 0.4 1.55", "68 InSiZn 0.996 1.74 0.8 1.06", "69 In4 0.993 1.65 0.4 1.23", "70 In2Zn 0.973 2.32 0.2 0.53", "71 In3Zn 1.010 1.60 0.8 0.74", "72 InSiZn 0.990 1.78 0.9 0.68", "73 In3 1.035 1.53 0.9 0.78", "75 In2Si 1.080 1.39 0.6 1.05", "76 In3 0.973 2.04 0.5 0.48", "77 In2Si 1.086 1.32 0.3 0.45", "78 In3Zn 0.972 2.12 1.1 1.13", "79 In2Si 1.015 1.55 0.4 0.97", "80 In2SiZn 0.972 2.27 1.0 1.56", "81 InZn3 0.964 2.37 0.5 0.55", "82 In4 1.007 1.55 0.7 1.07", "83 In3Zn 0.979 1.77 0.7 0.53", "84 InSiZn 1.004 1.87 0.4 1.07", "85 InZn2 0.979 1.73 1.6 0.00", "86 In2Zn2 0.968 2.26 0.7 0.88", "87 InSiZn 1.011 1.62 0.5 1.27", "88 In2Si 0.972 2.35 1.1 0.78", "89 In2Si 0.978 1.96 0.2 1.47", "90 InZn3 0.995 1.72 1.3 0.63", "91 InZn3 0.970 2.10 0.9 0.69", "92 In2Zn2 0.983 2.07 0.3 0.84", "93 InZn3 1.002 1.63 0.6 0.24", "94 InSiZn 0.972 2.14 1.1 0.78", "95 InZn3 0.981 2.07 0.7 1.32", "96 In2Si 1.009 1.53 1.0 0.48", "97 InSiZn 0.983 2.11 0.3 0.95", "98 In4 0.984 1.97 0.7 0.98", "99 In3Zn 0.968 2.40 0.9 0.57", "100 SiZn2 0.976 2.16 0.6 1.19", "101 In3Zn 0.982 1.97 0.7 0.64", "102 In4 0.987 1.78 0.7 0.17", "103 In4 1.007 1.79 0.9 1.10", "104 In3 0.986 1.75 0.3 0.72", "105 In3Zn 0.968 2.35 0.9 0.12", "106 SiZn2 1.039 1.50 0.3 1.10", "108 In4 0.983 1.79 0.7 0.87", "109 In3Zn 1.013 1.64 0.9 0.43", "110 In3 0.990 1.84 0.6 0.59", "111 In3Zn 0.989 1.74 1.0 0.88", "112 In2Si 1.029 1.50 1.1 1.03", "113 InSiZn 1.007 1.64 0.9 0.71", "115 In2Zn2 0.976 2.20 1.2 0.26", "116 In4 0.999 1.70 0.5 1.37", "117 Si2 1.009 1.87 0.3 2.10", "118 In3 0.970 2.04 1.0 0.59", "119 SiZn2 0.979 2.13 1.0 0.76", "120 SiZn2 0.998 1.77 0.9 1.07", "121 InSiZn 1.001 1.59 0.9 0.85", "122 In2Zn 1.016 1.58 0.4 0.14", "123 Zn4 0.975 1.96 1.1 0.68", "124 InSiZn 1.014 1.59 0.7 1.24", "125 In2Si 1.038 1.47 1.2 1.06", "126 In2Zn 0.977 2.12 1.1 0.34", "127 In3Si 1.044 1.46 1.1 1.06", "128 InSiZn 0.980 2.18 0.3 0.99", "129 In2Zn 0.970 2.37 0.2 0.27", "130 In3Zn 1.000 1.69 0.5 0.97", "131 In4 0.992 1.73 1.0 0.43", "133 In2Zn2 0.994 1.70 0.7 0.79", "134 InSiZn 0.974 2.44 0.4 1.11", "135 In2Zn2 1.016 1.54 1.1 0.49", "136 In2Zn2 0.994 1.70 0.8 0.45", "137 SiZn2 0.969 2.34 1.2 0.58", "138 InSiZn 1.001 1.80 0.9 0.80", "139 In4 0.972 2.37 0.7 1.29", "140 In2Si 1.003 1.66 0.4 0.87", "141 In4 0.968 2.48 0.8 0.09", "142 InSiZn 1.029 1.51 0.6 0.96", "143 InSiZn 0.984 1.87 0.8 1.21", "144 In2Si 1.062 1.46 0.7 0.55"], "mean_eV": 0.79, "standard_deviation_eV": 0.38, "mean_by_metals_eV": {"In2Zn": "0.32 at 4 sites", "In2Zn2": "0.54 at 8 sites", "In3": "0.58 at 6 sites", "In3Zn": "0.66 at 11 sites", "InZn3": "0.69 at 5 sites", "In4": "0.86 at 10 sites", "In2Si": "0.87 at 10 sites", "SiZn2": "0.94 at 5 sites", "InSiZn": "1.00 at 17 sites"}}, "O_on_which_no_minimum_was_kept": {"In2Si": 2, "SiZn3": 1, "InSiZn": 1}, "cell's_gap_eV": {"r²SCAN": 1.38, "HSE06": 2.5, "DD-PBE0": 3.51, "HISS": 3.37, "HSE06, relaxed": 2.57}, "lowest_at_charge_+1": [{"site": "O 85 (InZn2)", "its_metals_in_the_perfect_film_(and_how_many_O_each_has)": "Zn at 1.88 Å (4 O), Zn at 1.92 Å (4 O), In at 2.03 Å (5 O)", "hydrogen_is": "a hydroxyl", "hydrogen": [{"nearest_O_Å": 0.978, "next_O_Å": 1.73, "between_those_O_Å": 2.69, "nearest_O's_metals": "Zn at 1.90 Å (5 O), In at 2.09 Å (6 O)", "Bader_charge_e": 0.61}], "H's_wavenumbers_cm⁻¹": [3436, 1155, 784], "film's_change": {"furthest_move": "Zn by 1.56 Å", "move_over_0.5_Å": "2 Zn, 2 In and 7 O", "bonds_broken": "2 In–O and 5 Zn–O", "bonds_made": "4 In–O and 2 Zn–O"}, "atoms_within_3.5_Å_xyz": "H 0.00 0.00 0.00; O 0.54 -0.63 0.52; O -1.12 0.79 -1.06; Zn 2.13 0.30 0.99; In 0.32 -2.49 -0.42; O -1.78 -1.99 -0.26; Zn -2.10 -0.80 -1.76; Si -0.52 1.70 -2.28; O 2.62 0.47 -1.21; O 1.22 1.94 1.83; In -2.75 1.37 0.45; O -2.69 -0.39 1.80; O -1.36 2.68 1.43; O 0.36 2.93 -1.68; Si -2.62 -1.88 1.12; O 0.37 0.80 -3.32", "formation_energy_eV": {"r²SCAN": -1.02, "HSE06": -0.86, "DD-PBE0": -0.47, "HISS": -0.64, "HSE06, relaxed": -0.81}}, {"site": "O 85 (InZn2)", "its_metals_in_the_perfect_film_(and_how_many_O_each_has)": "Zn at 1.88 Å (4 O), Zn at 1.92 Å (4 O), In at 2.03 Å (5 O)", "hydrogen_is": "a hydroxyl", "hydrogen": [{"nearest_O_Å": 0.98, "next_O_Å": 1.73, "between_those_O_Å": 2.67, "nearest_O's_metals": "Zn at 1.91 Å (5 O), In at 2.04 Å (5 O)", "Bader_charge_e": 0.62}], "H's_wavenumbers_cm⁻¹": [3422, 1097, 841], "film's_change": {"furthest_move": "Zn by 1.52 Å", "move_over_0.5_Å": "1 Zn, 1 In and 5 O", "bonds_broken": "2 In–O and 2 Zn–O", "bonds_made": "3 In–O and 2 Zn–O"}, "atoms_within_3.5_Å_xyz": "H 0.00 0.00 0.00; O 0.56 -0.63 0.50; O -1.06 0.58 -1.24; Zn 2.24 0.22 0.80; In 0.50 -2.32 -0.65; O -1.67 -2.15 -0.46; O 1.31 1.81 1.68; Si -0.44 1.48 -2.46; In -2.70 1.21 0.26; Zn -2.07 -0.99 -1.96; O 2.67 0.31 -1.39; O -1.30 2.51 1.24; O -2.63 -0.56 1.58; O 0.45 2.68 -1.83; In 0.76 3.24 0.26; Si -2.56 -2.04 0.90", "formation_energy_eV": {"r²SCAN": -1.01, "HSE06": -0.84, "DD-PBE0": -0.44, "HISS": -0.56, "HSE06, relaxed": -0.78}}, {"site": "O 85 (InZn2)", "its_metals_in_the_perfect_film_(and_how_many_O_each_has)": "Zn at 1.88 Å (4 O), Zn at 1.92 Å (4 O), In at 2.03 Å (5 O)", "hydrogen_is": "a hydroxyl", "hydrogen": [{"nearest_O_Å": 0.967, "next_O_Å": 2.38, "between_those_O_Å": 2.91, "nearest_O's_metals": "Zn at 2.00 Å (4 O), Zn at 2.05 Å (5 O), In at 2.27 Å (5 O)", "Bader_charge_e": 0.58}], "H's_wavenumbers_cm⁻¹": [3730, 926, 623], "film's_change": {"furthest_move": "O by 1.12 Å", "move_over_0.5_Å": "4 O", "bonds_broken": "4 In–O and 2 Zn–O", "bonds_made": "3 In–O and 1 Zn–O"}, "atoms_within_3.5_Å_xyz": "H 0.00 0.00 0.00; O 0.60 -0.75 0.15; O -2.30 -0.52 0.35; Zn 0.50 -1.10 2.12; O 1.59 1.82 0.44; Zn 2.45 0.07 -0.19; O -0.67 0.44 -2.46; O -0.99 2.50 0.02; In 0.76 -1.84 -1.84; In -2.40 1.22 -0.98; In 0.15 2.26 1.98; O -1.37 -2.13 -1.68; Si -2.27 -2.01 -0.33; O 1.40 0.48 2.79; O 2.46 -0.59 -2.06; O -1.24 -1.17 2.92", "formation_energy_eV": {"r²SCAN": -0.96, "DD-PBE0": -0.27, "HISS": -0.34, "HSE06, relaxed": -0.65}}, {"site": "O 141 (In4)", "its_metals_in_the_perfect_film_(and_how_many_O_each_has)": "In at 2.19 Å (6 O), In at 2.26 Å (6 O), In at 2.27 Å (6 O), In at 2.29 Å (6 O)", "hydrogen_is": "a hydroxyl", "hydrogen": [{"nearest_O_Å": 0.967, "next_O_Å": 2.48, "between_those_O_Å": 3.12, "nearest_O's_metals": "In at 2.22 Å (6 O), In at 2.33 Å (6 O), In at 2.59 Å (6 O)", "Bader_charge_e": 0.57}], "H's_wavenumbers_cm⁻¹": [3728, 820, 604], "film's_change": {"furthest_move": "O by 0.80 Å", "move_over_0.5_Å": "3 O", "bonds_broken": "3 In–O and 2 Zn–O", "bonds_made": "1 In–O"}, "atoms_within_3.5_Å_xyz": "H 0.00 0.00 0.00; O -0.14 -0.84 0.46; O 0.54 2.13 1.15; In -0.96 -0.24 2.43; O 2.43 0.98 -0.34; In -1.31 -2.24 -0.99; O -2.03 1.28 1.40; In 2.48 -0.99 -1.04; Si -1.06 2.52 1.09; O 0.91 -2.04 -1.94; O -2.52 -0.64 -1.44; O -0.69 0.65 -2.83; O -1.43 2.84 -0.45; In 2.63 0.71 1.72; O 1.08 0.32 3.10; O 2.81 -1.53 1.02; In 1.19 -2.86 1.40; In 1.64 2.94 -0.54", "formation_energy_eV": {"r²SCAN": -0.93, "HSE06": -0.78, "DD-PBE0": -0.38, "HISS": -0.52, "HSE06, relaxed": -0.74}}], "lowest_H⁻_at_charge_−1,_from_142_starts": [{"hydrogen_is": "H on metal", "hydrogen": [{"nearest_O_Å": 2.666, "its_metals": "In at 1.79 Å (4 O), In at 2.35 Å (5 O)", "Bader_charge_e": -0.41}], "H's_wavenumbers_cm⁻¹": [1551, 754, 580], "film's_change": {"furthest_move": "O by 1.15 Å", "move_over_0.5_Å": "1 O", "bonds_made": "1 In–O"}, "atoms_within_3.5_Å_xyz": "H 0.00 0.00 0.00; In 0.47 -1.58 0.71; In 1.70 0.78 -1.43; O 0.42 -0.34 -2.61; O 2.57 0.63 0.58; O 1.95 -1.86 -0.75; O -0.90 -1.32 2.33; O 0.85 2.69 -0.58; Zn -0.62 2.75 0.66; O -0.10 1.94 2.31; O -2.97 -0.40 0.66; O -2.28 2.07 -0.19; O -0.72 -2.99 -0.67; Zn -1.36 0.27 -2.86; Zn 1.85 1.74 2.15; In -2.65 -2.10 -0.50; In 0.72 -2.47 -2.36"}, {"hydrogen_is": "H on metal", "hydrogen": [{"nearest_O_Å": 2.531, "its_metals": "Zn at 1.83 Å (4 O), In at 1.87 Å (5 O)", "Bader_charge_e": -0.45}], "H's_wavenumbers_cm⁻¹": [1427, 848, 678], "film's_change": {"furthest_move": "O by 0.72 Å", "move_over_0.5_Å": "3 O and 1 Zn", "bonds_broken": "2 In–O and 2 Zn–O", "bonds_made": "1 In–O"}, "atoms_within_3.5_Å_xyz": "H 0.00 0.00 0.00; Zn 0.46 0.38 -1.73; In -1.06 0.99 1.18; O 1.31 -1.65 -1.41; O -2.42 0.67 -0.54; Zn 2.01 1.62 0.36; O 0.41 2.56 1.00; O 2.32 0.93 -1.37; Zn 0.98 -2.71 0.13; O 0.00 0.31 2.94; O -0.33 2.28 -1.86; O -0.09 -2.51 1.73; O 2.44 0.47 1.88; O -2.14 -2.41 -0.62; O -0.70 -0.79 -3.14; In -2.53 -0.95 -1.97; Zn -2.00 -2.30 1.45; Zn 3.11 -0.92 -1.08; O -2.42 -0.65 2.35"}], "level_(+1/−1)_with_H⁻_alone_at_−1,_from_the_conduction_edge_eV": {"r²SCAN": 0.85, "DD-PBE0": 0.26, "HISS": 0.32, "HSE06, relaxed": 0.65}, "methods_agree_on_its_sign": true, "lowest_hydroxyls_beside_two_trapped_electrons_at_charge_−1,_from_275_starts": [{"hydrogen_is": "a hydroxyl", "hydrogen": [{"nearest_O_Å": 1.01, "next_O_Å": 1.58, "between_those_O_Å": 2.58, "nearest_O's_metals": "Zn at 2.04 Å (4 O), In at 2.17 Å (4 O), In at 2.20 Å (6 O)", "Bader_charge_e": 0.62}], "trapped_electrons": {"of_the_highest_filled_level": "In with 4 O has 18% (and gains 0.52 e), In with 4 O has 17% (and gains 0.51 e)", "closest_of_those_metals": "In–In at 2.72 Å, against 3.47 in the perfect film"}, "H's_wavenumbers_cm⁻¹": [2797, 1124, 1066], "film's_change": {"furthest_move": "In by 1.85 Å", "move_over_0.5_Å": "2 In, 4 O and 2 Zn", "bonds_broken": "4 In–O and 2 Zn–O", "bonds_made": "7 In–O"}, "atoms_within_3.5_Å_xyz": "H 0.00 0.00 0.00; O 0.98 -0.21 0.13; O -1.46 0.31 -0.53; Zn -0.62 1.85 -1.35; Zn -2.18 0.15 1.31; In 1.19 -2.20 -0.79; Zn 2.30 1.17 -0.58; In 2.12 -0.38 1.97; In -1.85 -0.90 -2.20; O 0.24 -1.60 -2.54; O 1.19 2.68 -0.75; O -0.08 -2.98 0.76; O 0.44 0.26 3.12; O -1.47 1.81 2.14; Si -1.67 -2.84 0.61; O -2.02 -2.50 -0.95; O -2.23 -1.80 1.78", "formation_energy_eV": {"r²SCAN": 0.03, "HSE06": -0.25, "DD-PBE0": -0.72, "HISS": -0.71, "HSE06, relaxed": -0.3}, "notes": ["The film doesn't go back once this form is undone, but in r²SCAN stays 0.33 eV over where it began, which could hide a gain of its own."]}, {"hydrogen_is": "a hydroxyl", "hydrogen": [{"nearest_O_Å": 0.98, "next_O_Å": 2.14, "between_those_O_Å": 3.09, "nearest_O's_metals": "Zn at 2.08 Å (3 O), Zn at 2.19 Å (4 O), In at 2.38 Å (6 O)", "Bader_charge_e": 0.59}], "trapped_electrons": {"of_the_highest_filled_level": "In with 4 O has 22% (and gains 0.68 e), Zn with 3 O has 17% (and gains 0.39 e)", "closest_of_those_metals": "In–Zn at 2.80 Å, against 4.66 in the perfect film"}, "H's_wavenumbers_cm⁻¹": [3508, 974, 825], "film's_change": {"furthest_move": "Zn by 1.48 Å", "move_over_0.5_Å": "1 Zn, 2 O and 1 In", "bonds_broken": "2 In–O and 2 Zn–O", "bonds_made": "4 In–O"}, "atoms_within_3.5_Å_xyz": "H 0.00 0.00 0.00; O 0.41 -0.66 -0.59; O -0.68 1.02 1.76; Zn -0.62 -2.31 0.17; Zn 2.54 -0.26 -0.33; O -0.29 -1.82 2.02; O 0.18 2.73 -0.07; In 0.63 0.18 -2.80; O -1.29 1.17 -2.35; Si -0.19 2.51 1.52; O 2.30 1.18 -1.57; O -2.44 -1.82 -0.48; Zn 1.69 -1.73 2.08; O 2.83 -0.18 1.65; Zn -0.64 -0.11 3.36; In -2.91 -0.25 -1.91", "formation_energy_eV": {"r²SCAN": 0.41, "HSE06": 0.14, "DD-PBE0": -0.3, "HISS": -0.21, "HSE06, relaxed": 0.11}}], "that_level_with_the_lower_of_H⁻_and_a_hydroxyl_beside_two_trapped_electrons_eV": {"r²SCAN": 0.52, "HSE06": 0.3, "HISS": -0.04, "HSE06, relaxed": 0.26}, "methods_agree_on_that_one's_sign": false, "notes": ["The defect was undone at 78 minima of charge +1, and the film gained under 0.05 eV at each."], "run_times": ["rough r²SCAN relaxations of a search, in our DFT code, 143 runs (145 to 146 atoms): 35 to 2,633 s each on 4 vCPUs (AMD EPYC, Intel Xeon).", "r²SCAN single points at the search's sites, with the search for lower states, in our DFT code, 4 runs (146 atoms): 35 to 139 s each on one H100.", "r²SCAN relaxation and single point, in our DFT code, 13 runs (145 to 146 atoms): 137 to 422 s each on 8 vCPUs (AMD EPYC, Intel Xeon).", "single points in HSE06, DD-PBE0, HISS, with the search for lower states, in our DFT code, 26 runs (145 to 146 atoms): 34 to 61 s each on one H100.", "HSE06 relaxation and single point, in our DFT code, 12 runs (145 to 146 atoms): 22 to 34 s each on one H100.", "single points in r²SCAN, HSE06, DD-PBE0, HISS, with the search for lower states, in our DFT code (145 atoms): 102 s on one H100.", "single points in HSE06, with the search for lower states, in our DFT code (145 atoms): 30 s on one H100.", "the whole cell's rough r²SCAN force constants, by finite differences, in our DFT code, 21 runs (146 atoms): 92 to 145 s each on one H100.", "r²SCAN saddle search and single point, in our DFT code, 14 runs (146 atoms): 154 to 1,057 s each on 8 vCPUs (AMD EPYC, Intel Xeon).", "HSE06 saddle search and single point, in our DFT code, 14 runs (146 atoms): 25 to 57 s each on one H100.", "the molecule H₂ in each method, in our DFT code (2 atoms): 59 s on one H200.", "r²SCAN force constants by finite differences, in our DFT code, 11 runs (146 atoms): 151 to 1,179 s each on 8 vCPUs (AMD EPYC, Intel Xeon)."]}